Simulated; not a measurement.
{"formula": "Ag3Sc3TiSe8", "space_group": "R-3m", "property": "orbital make-up of the electronic states", "method": {"name": "r²SCAN, with Löwdin's projections of the states", "program": "our DFT code", "known_error": "In our tests on 61 crystals, our DFT code and VASP agreed within 0.05 eV on a centre and 1 point on a share nine times in ten, but another choice of orbitals often changes a share by 10 to 60% of itself, and typically moves a centre by 0.1 eV, or by 0.3 for an early metal's d and 0.7 for a metal's p."}, "notes": ["Our DFT code projects the states on free atoms' orbitals, made orthogonal by Löwdin's method, and our own script averages over energy, so counts and shares are approximate.", "A shell's centre is the mean energy of the middle 80% of its filled states, over all its element's atoms, and its marks are the means around their 10% and 90% points. Its count includes its share of the bonds, so a formally empty shell has one too.", "The shares of the highest filled and the lowest empty state are means over any states that are degenerate with them. Those within 0.3 eV can differ, since a flatter band nearby can outweigh that state.", "The rest of the states lies in shells that aren't named, such as most elements' outer s, or in no orbital, as between the atoms. Most metals' empty p shells aren't projected on, so their neighbours' counts and shares take in part of that weight.", "The d shell of Sc is wide enough to take in part of the neighbours' states, so its weight in the filled states can be too high.", "These states are calculated without spin–orbit coupling, which would split Se 4p.", "The remaining notes are on the crystal's structure and ground state.", "r²SCAN puts Cu's and Ag's filled d levels too high, so such a compound's gap is typically 0.6 to 1.1 eV too narrow, and can close."], "values": {"filled_shells": {"Ag 4d": {"electrons_per_atom": 9.9, "centre_eV": -3.37, "lower_mark_eV": -4.3, "upper_mark_eV": -1.7}, "Sc 3d": {"electrons_per_atom": 1.6, "centre_eV": null, "lower_mark_eV": null, "upper_mark_eV": -1.0}, "Ti 3d": {"electrons_per_atom": 2.5, "centre_eV": -2.88, "lower_mark_eV": null, "upper_mark_eV": -1.3}, "Se 4p": {"electrons_per_atom": 4.8, "centre_eV": -2.81, "lower_mark_eV": -4.6, "upper_mark_eV": -0.9}}, "shares_within_0.3_eV_of_the_valence_band_top_percent": {"Se 4p": 79, "Ag 4d": 13, "Sc 3d": 3, "Ti 3d": 2, "the rest": 2}, "shares_within_0.3_eV_of_the_conduction_band_bottom_percent": {"Ti 3d": 74, "Se 4p": 10, "Sc 3d": 9, "Ag 4d": 1, "the rest": 6}, "shares_of_the_highest_filled_state_percent": {"Se 4p": 87, "Ag 4d": 12, "the rest": 1}, "shares_of_the_lowest_empty_state_percent": {"Ti 3d": 68, "Sc 3d": 17, "Se 4p": 5, "Ag 4d": 1, "the rest": 9}}, "structure": {"cell": {"a": 7.702, "c": 20.103}, "sites": [["Ag", "9d", 0.5, 0, 0.5], ["Sc", "9e", 0.5, 0, 0], ["Ti", "3a", 0, 0, 0], ["Se", "6c", 0, 0, 0.2562], ["Se", "18h", 0.1603, 0.8397, 0.074]], "relaxed_in": "r²SCAN", "starting_structure": "a calculated one from the Alexandria database"}, "ground_state": {"method": "r²SCAN", "program": "our DFT code", "energy_above_hull_meV_per_atom": 48, "magnetic_order": "none"}, "notes_on_the_results": {"notes": ["Part of Sc 3d lies far down, among the s bands, which pull its lower mark down to −8.9 eV, and can pull its centre too, which comes out at −2.83 eV, so neither is given as a value.", "Part of Ti 3d lies far down, among the s bands, which pull its lower mark down to −6.7 eV, so that isn't given as a value.", "Energies are from the valence-band top, and states are counted down to −12 eV, or −17 for Sc 3d, Ti 3d and Se 4p. A shell may have gaps between its marks, so its centre is a mean and needn't be a level. Weight in a distant band can pull a mark far out, and the centre too."]}, "run_times": {"this_property": ["Our DFT code, r²SCAN single point with density of states (15 atoms, 5×5×5 k-mesh, 9×9×9 k-mesh for the density of states): 25 s on 16 vCPUs (AMD EPYC)."]}}